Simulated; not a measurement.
{"material": "Pm-3n Nb₃Sn(110) on R-3c InF₃(10-14)", "family": "metals on semiconductors and insulators", "design": {"substrate": "InF3", "film": "Nb3Sn", "fit": 1}, "method": "One abrupt interface between two stoichiometric slabs in vacuum, at 0 K, with the film strained to the substrate. Indices are on the axes of each space group's standard setting. Each crystal was relaxed beforehand in r²SCAN+rVV10 in VASP. The learned potential PET-MAD ranked its faces and endings, and with D3 chose the arrangement, and but for magnetic metals and some other magnets set the film's thinning and inner displacements and each slab's far face, which DFT holds as they are. r²SCAN+rVV10 in our DFT code (PAW, 480 eV, dipole correction) relaxed up to 6 Å on each side of the interface, and the same atoms of each slab alone, for up to three pairs of endings. The values are those of the pair with the highest work of separation less the cost of its two cuts, which is the potential's less what the bare slabs gain in DFT. Band edges are those of the unstrained bulk crystals in HSE06, plus any spin–orbit shift from r²SCAN in VASP, lined up by the atoms' potentials in each slab's middle, and followed to the interface along any field there.", "check_against_measurements": {"summary": "The barriers were compared with published measurements on 249 pairs, whatever face was measured and with a pair's two barriers related by its measured gap, and were 0.45 eV off for electrons and 0.53 for holes (root mean square), with the largest misses on wide gaps. Their differences between two substrates under one metal beat predicting none, though for electrons only narrowly without the gaps of over 5 eV, but those between two metals on one substrate didn't: they were 0.44 eV off against 0.38, though 70% of those measured at 0.2 eV or more had the right sign. The works were compared with those of 62 pairs, mostly from liquid drops on ceramics or glass and then raised by 28% (the median by which the solid metals' calculated surface energies exceed their liquids' measured surface tensions), and were 0.76 J/m² too high on average, most of all on nitrides, SiC and diamond, and their differences were worse than predicting none (1.04 against 0.54 J/m²). The dipole is unchecked. Where two metals' barriers were calculated to differ by 0.65 eV or more, the measured difference was typically a third of that, so a ranking of metals is the calculation's, and may not hold in real contacts. The 25 electron barriers that were calculated at 0.6 eV or less, with 1.5 eV or more for holes, were 0.5 eV too low on average. About a fifth of the library was added after this comparison: most of its magnets, ordered alloys and semimetals, every crystal of over 24 atoms, and those with Pr, Nd or a noble gas. Eleven electron barriers with those metals, seven of them Cr's, were then 0.77 eV off, or 0.43 without Cr on BN, which was 2.2 eV too low. Three more were stopped unfinished.", "properties": {"electron barrier": {"bar": "missed, with an error in a change of substrate of 0.63 eV, against a bar of 0.40 and 1.31 for predicting no change", "least_change_taken_as_resolved": "0.65 eV"}, "hole barrier": {"bar": "missed, with an error in a change of substrate of 0.80 eV, against a bar of 0.40 and 1.71 for predicting no change", "least_change_taken_as_resolved": "0.8 eV"}}, "failed": {"a barrier's change between two metals on one substrate": "an error of 0.44 eV, against a bar of 0.40 and 0.38 for predicting no change", "work of separation": "an error in a change of 1.04 J/m², against a bar of 0.45 and 0.54 for predicting no change"}}, "known_limit": "Against measurements of liquid metals on crystals with a gap, this method's works of separation did worse than predicting no change. They are those of ideal, clean faces, and can be many times the measured ones, above all on diamond, SiC and nitrides. Our DFT code often warns that a k-mesh, which is shifted off Γ, lacks the crystal's symmetry. For 107 bulk crystals with that warning, the HSE06 gaps were within 0.1 eV of VASP's. Its effect on the slabs is untested.", "warnings": ["Nothing tests how far the two crystals would react in time, or whether this interface could be grown. Other faces, endings or oxygen contents can give very different values."], "caution": "Some of these results are doubtful; see the notes after them.", "substrate": {"formula": "InF3", "space_group": "R-3c", "lattice_lengths_A": [5.083, 5.083, 14.821], "face": "(10-14)", "cells_in_the_ending": 1, "outer_planes_before_relaxing": "F₂, In₂F₂ at 1.0 Å, F₂ at 1.9 Å, F₂ at 2.8 Å", "on_the_relaxed_bare_face": "each element's outermost atom lies at a depth of 0.0 Å for F and 1.6 Å for In", "hse06_gap_eV": 6.44, "r2scan_rvv10_gap_without_spin_orbit_coupling_eV": 5.04, "spin_orbit_coupling_included": true, "bare_ionisation_energy_eV": 12.37, "bare_electron_affinity_eV": 5.93}, "film": {"formula": "Nb3Sn", "space_group": "Pm-3n", "lattice_lengths_A": [5.291, 5.291, 5.291], "face": "(110)", "cells_in_the_ending": 1, "outer_planes_before_relaxing": "Nb₂, Nb₂ at 0.9 Å, Nb₂ at 1.9 Å, Sn₂ at 2.8 Å", "on_the_relaxed_bare_face": "each element's outermost atom lies at a depth of 0.0 Å for Nb and 2.7 Å for Sn", "note": "The lattice lengths are the unstrained crystal's, and the bare levels the strained film's.", "bare_work_function_eV": 3.73}, "fit": "1 cell of Nb₃Sn(110) on 1 of InF₃(10-14), with [001] along [1-210], in 39.0 Å² and 88 atoms; the film is strained by +2.5% and −3.9% in the plane and +0.6% along its normal", "values": {"electron_barrier_eV": 0.75, "hole_barrier_eV": 5.69, "work_of_separation_J_per_m2": 2.88, "shortest_distance_across_A": 1.99, "interface_dipole_eV": -2.95}, "standard_errors": {}, "definitions": {"electron_barrier_eV": "The substrate's conduction edge less the Fermi level.", "hole_barrier_eV": "The Fermi level less the substrate's valence edge.", "work_of_separation_J_per_m2": "The energy to part the interface into two relaxed slabs, with the film still strained.", "shortest_distance_across_A": "The shortest distance between an atom of the substrate and one of the film.", "interface_dipole_eV": "How far joining raises the film's levels against the substrate's, from where a common vacuum level puts them."}, "search": ["the learned potential PET-MAD, with D3's dispersion, relaxed 32 placings of 3 pairs of endings, and has a work of separation of 3.06 J/m² for this one", "InF₃ ends, before relaxing and in one cell of its face, in F₂, In₂F₂ at 1.0 Å, F₂ at 1.9 Å, F₂ at 2.8 Å", "Nb₃Sn ends, before relaxing and in one cell of its face, in Nb₂, Nb₂ at 0.9 Å, Nb₂ at 1.9 Å, Sn₂ at 2.8 Å"], "other_endings": ["in the same DFT with Nb₃Sn ending in Sn, Nb₂ at 0.9 Å, Nb₂ at 1.9 Å, Nb₂ at 2.8 Å (the cut goes through a plane of Sn₂, and leaves it partly filled, with Sn), which ranks 0.80 J/m² behind: electron barrier 0.01 eV, hole barrier 6.43 eV, dipole −1.42 eV and work of separation 2.11 J/m², with a bare work function of 4.51 eV for Nb₃Sn and Nb–F nearest across (its joined cell's furthest atom, of F, moved 3.32 Å; less sure, for charge in r²SCAN's own bands, a rearranged joined cell and the start of a reaction or of mixing)"], "bonding": "shortest distance across 1.99 Å (Nb–F, the film's atom first); contacts within 1.17 times their covalent radii and 0.7 Å of both atoms' shortest: Nb–F 18.0 per nm² at 1.99–2.41 Å, Nb–In 2.6 per nm² at 3.38 Å", "structure": {"cell_A": [[5.083, 0.0, 0.0], [0.0, 7.672, 0.0], [0.0, 0.0, 48.0]], "symbols": "F F In In F F F F F F In In F F F F F F In In F F F F F F In In F F F F F F In In F F F F F F In In F F F F F F In In F F F F Sn Sn Nb Nb Nb Nb Nb Nb Sn Sn Nb Nb Nb Nb Nb Nb Sn Sn Nb Nb Nb Nb Nb Nb Sn Sn Nb Nb Nb Nb Nb Nb", "substrate_atoms": 56, "positions_from_the_learned_potential_A": [[1.12, 3.41, 6.79], [3.95, 7.29, 6.82], [5.02, 6.64, 8.3], [0.07, 2.79, 8.29], [0.83, 0.86, 8.42], [4.27, 4.7, 8.4], [3.44, 2.08, 9.21], [1.65, 5.92, 9.21], [4.16, 6.97, 10.16], [0.93, 3.14, 10.14], [2.57, 2.33, 11.11], [2.51, 6.17, 11.12], [3.33, 4.26, 11.13], [1.75, 0.43, 11.14], [0.84, 5.42, 12.06], [4.25, 1.59, 12.06], [1.67, 2.64, 12.97], [3.41, 6.48, 12.97], [0.0, 5.71, 13.94], [0.0, 1.87, 13.94], [0.81, 7.63, 13.94], [4.28, 3.79, 13.94], [3.41, 1.11, 14.91], [1.67, 4.94, 14.91], [4.21, 6.01, 15.81], [0.87, 2.17, 15.81], [2.54, 1.4, 16.77], [2.54, 5.24, 16.77], [3.35, 3.32, 16.77], [1.74, 7.16, 16.77], [0.87, 4.47, 17.74], [4.21, 0.64, 17.74], [1.67, 1.7, 18.64], [3.41, 5.54, 18.64], [0.0, 4.77, 19.61], [0.0, 0.94, 19.61], [0.81, 6.69, 19.61], [4.28, 2.85, 19.61], [3.41, 0.17, 20.58], [1.67, 4.0, 20.58], [4.22, 5.11, 21.49], [0.89, 1.18, 21.5], [2.6, 0.48, 22.45], [2.53, 4.31, 22.39], [3.4, 2.4, 22.5], [1.82, 6.25, 22.63], [0.78, 3.6, 23.29], [4.24, 0.04, 23.72], [1.66, 1.03, 24.26], [3.25, 4.34, 24.31], [4.82, 3.17, 25.02], [0.21, 0.22, 25.57], [0.18, 5.57, 25.3], [2.81, 1.71, 26.62], [2.55, 6.6, 25.54], [1.9, 3.98, 26.47], [0.43, 0.72, 41.21], [2.97, 4.46, 41.21], [2.97, 1.55, 40.24], [0.42, 3.63, 40.24], [1.7, 6.42, 39.34], [4.24, 6.42, 39.35], [2.97, 3.45, 38.45], [0.42, 1.72, 38.44], [0.43, 4.52, 37.44], [2.97, 0.65, 37.45], [2.97, 5.48, 36.55], [0.42, 7.36, 36.55], [1.7, 2.58, 35.6], [4.24, 2.58, 35.6], [2.97, 7.35, 34.67], [0.43, 5.49, 34.67], [0.43, 0.66, 33.72], [2.97, 4.5, 33.72], [2.97, 1.66, 32.76], [0.43, 3.51, 32.76], [1.7, 6.43, 31.86], [4.24, 6.43, 31.86], [2.96, 3.52, 30.86], [0.42, 1.67, 30.88], [0.42, 4.52, 30.05], [2.96, 0.67, 30.01], [2.97, 5.49, 29.03], [0.42, 7.33, 28.8], [1.71, 2.7, 28.15], [4.34, 2.59, 28.1], [2.87, 7.33, 27.28], [0.35, 5.19, 27.26]], "relaxed_positions_A": [[1.12, 3.41, 6.79], [3.95, 7.29, 6.82], [5.02, 6.64, 8.3], [0.07, 2.79, 8.29], [0.83, 0.86, 8.42], [4.27, 4.7, 8.4], [3.44, 2.08, 9.21], [1.65, 5.92, 9.21], [4.16, 6.97, 10.16], [0.93, 3.14, 10.14], [2.57, 2.33, 11.11], [2.51, 6.17, 11.12], [3.33, 4.26, 11.13], [1.75, 0.43, 11.14], [0.84, 5.42, 12.06], [4.25, 1.59, 12.06], [1.67, 2.64, 12.97], [3.41, 6.48, 12.97], [0.0, 5.71, 13.94], [0.0, 1.87, 13.94], [0.81, 7.63, 13.94], [4.28, 3.79, 13.94], [3.41, 1.11, 14.91], [1.67, 4.94, 14.91], [4.21, 6.01, 15.81], [0.87, 2.17, 15.81], [2.54, 1.4, 16.77], [2.54, 5.24, 16.77], [3.35, 3.32, 16.77], [1.74, 7.16, 16.77], [0.87, 4.47, 17.74], [4.21, 0.64, 17.74], [1.67, 1.7, 18.64], [3.41, 5.54, 18.64], [0.0, 4.77, 19.61], [0.0, 0.94, 19.61], [0.81, 6.69, 19.61], [4.28, 2.85, 19.61], [3.41, 0.17, 20.58], [1.67, 4.0, 20.58], [4.15, 5.14, 21.43], [0.94, 1.21, 21.44], [2.64, 0.54, 22.48], [2.48, 4.37, 22.42], [3.39, 2.47, 22.44], [1.8, 6.33, 22.56], [0.7, 3.71, 23.28], [4.24, 0.1, 23.75], [1.6, 1.2, 24.16], [3.22, 4.42, 24.3], [4.76, 3.19, 25.03], [0.35, 0.23, 25.59], [0.12, 5.63, 25.37], [2.88, 1.56, 26.49], [2.4, 6.77, 25.51], [1.81, 3.77, 26.41], [0.65, 0.57, 41.25], [3.18, 4.31, 41.25], [3.19, 1.4, 40.28], [0.64, 3.49, 40.28], [1.91, 6.27, 39.38], [4.46, 6.27, 39.38], [3.18, 3.3, 38.48], [0.64, 1.58, 38.48], [0.64, 4.37, 37.48], [3.18, 0.51, 37.48], [3.18, 5.34, 36.58], [0.64, 7.21, 36.59], [1.91, 2.44, 35.64], [4.45, 2.44, 35.64], [3.18, 7.2, 34.71], [0.64, 5.35, 34.71], [0.64, 0.52, 33.75], [3.18, 4.36, 33.75], [3.19, 1.51, 32.8], [0.64, 3.36, 32.8], [1.89, 6.27, 31.92], [4.44, 6.29, 31.88], [3.14, 3.36, 30.95], [0.59, 1.51, 30.94], [0.59, 4.34, 30.07], [3.14, 0.53, 30.05], [3.15, 5.34, 29.02], [0.6, 7.2, 28.89], [1.9, 2.52, 28.14], [4.43, 2.42, 28.13], [2.99, 7.28, 27.34], [0.44, 5.12, 27.32]], "largest_force_eV_per_A": 0.055}, "notes_on_the_results": {"warnings": ["The joined cell has rearranged, moving an atom of F in InF₃ by 1.9 Å, and another search could end elsewhere.", "The crystals have begun to react or mix, and the values include that. These atoms have lost at least half of their shortest bonds to their own crystal, and are bonded to the other: 1 F of InF₃ (from In to Nb).", "The calculated cell of InF₃ differs in shape from its measured one by over 5%, so the fit and the strains may not be the real crystal's."]}, "run_times": ["structure search with the learned potential PET-MAD and D3 (88 atoms): 381 s on 16 vCPUs (AMD EPYC).", "r²SCAN+rVV10 potentials and edges of a bulk crystal in our DFT code (8 atoms): 10 s on 16 vCPUs (AMD EPYC).", "HSE06 band edges of a bulk crystal in our DFT code (8 atoms): 8 s on 16 vCPUs (Intel Xeon).", "r²SCAN+rVV10 relaxation of a slab in our DFT code, 5 runs (32 to 88 atoms): 38 to 474 s each on 16 vCPUs (AMD EPYC, Intel Xeon).", "r²SCAN+rVV10 single point of a slab in our DFT code, 5 runs (32 to 88 atoms): 35 to 322 s each on 16 vCPUs (Intel Xeon)."]}